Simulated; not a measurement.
{"material": "amorphous As₁₆In₈Te₇₆", "family": "selector and phase-change alloys", "design": {"base": "Te", "second": "In", "second_percent": 8, "third": "As", "third_percent": 16, "fourth": null, "fourth_percent": 0}, "nominal_atomic_percent": {"As": 16.0, "In": 8.0, "Te": 76.0}, "method": "One cell of this glass, which learned potentials quenched from the melt and DFT then relaxed. One cell's values scatter about the glass's. The melts were cooled under a load, which was chosen to bring six trial glasses near their measured densities. So fast a quench leaves more disorder than a real glass has, and the composition may really crystallise or unmix. VASP then calculated the cells in r²SCAN+rVV10 at one k-point, without spin. A learned potential proposes how the ions follow a strain or a field, and directions in which it slides are pinned. That can leave one cell's modulus a fifth too high. The moduli are Voigt's averages, an upper bound. Neighbours are counted within 0.4 Å of the sum of their covalent radii but not across four-membered rings, and their means are over the atoms. The mean bond length averages each kind of bond's median. The formation energy is from the elements' crystals and molecules, with no correction. The electrons' responses are plain r²SCAN's. The spectrum is of independent electrons on a finer mesh, with the empty bands raised by HSE06's shift. Tauc's line is fitted where α is 100,000 to 400,000 per cm. The index is at 1550 nm, from that spectrum alone. The index leaves out the defects' absorption, below the Tauc gap or under 0.25 eV in r²SCAN. A nearly gapless cell's index can be a fifth from the others'.", "check_against_measurements": {"summary": "Against measurements on chalcogenide films and glasses, this method's mean error, and its root-mean-square error in a change, were: density 3% low and 4% (32 cases, and 1 with no value); Young's modulus 14% low and 20% (32 cases); index 7% high and 11% (18 cases); dielectric constant κ 4% high and 24% (8 cases, and 2 with no value); Tauc gap 22% low and 29% (27 cases). Over amorphous materials of all sorts, they were 1% high and 2% for 50 bond lengths, and 1% high and 13% for 53 coordination numbers. Between like materials the Tauc gap did no better than predicting no change. There were too few cases to judge dielectric constant κ. No formation energy or thermal conductivity was compared.", "properties": {"density": {"bar": "met", "least_change_taken_as_resolved": "10%"}, "Young's modulus": {"bar": "missed, with an error in a change of 20%, against a bar of 13% and 44% for predicting no change", "least_change_taken_as_resolved": "22%"}, "refractive index": {"bar": "missed, with an error in a change of 11%, against a bar of 3.5% and 22% for predicting no change", "least_change_taken_as_resolved": "13%"}, "mean bond length": {"bar": "missed, with an error in a change of 2.7% among films, against a bar of 2% and 22% for predicting no change", "least_change_taken_as_resolved": "4%"}, "mean coordination number": {"bar": "missed, with an error in a change of 13% (15% among films), against a bar of 10% and 69% for predicting no change", "least_change_taken_as_resolved": "17%"}}, "failed": {"Tauc gap, between like materials": "an error in a change of 29%, against a bar of 9% and 24% for predicting no change"}}, "atoms_in_the_cell": {"As": 16, "In": 8, "Te": 76}, "density_g_per_cm3": 5.59, "youngs_modulus_gpa": 18.96, "mean_coordination": 2.56, "mean_bond_length_angstrom": 2.783, "formation_energy_ev_per_atom": 0.037, "bulk_modulus_gpa": 16.168, "shear_modulus_gpa": 7.267, "failures": [], "structure_from_the_learned_potential": {"cubic_cell_side_angstrom": 14.976, "positions_angstrom": {"As": [[6.965, 10.197, 4.778], [12.755, 7.339, 14.807], [9.268, 6.904, 10.066], [12.239, 5.78, 11.568], [13.832, 5.543, 13.461], [5.924, 8.586, 6.308], [13.029, 3.633, 0.864], [5.666, 12.387, 13.116], [6.823, 7.214, 9.719], [6.813, 9.36, 8.492], [13.599, 14.918, 2.299], [12.138, 4.211, 8.124], [3.544, 2.896, 9.952], [5.563, 1.633, 0.379], [3.885, 10.028, 6.605], [10.788, 10.832, 5.907]], "In": [[9.371, 2.578, 10.438], [1.426, 0.179, 1.177], [0.311, 9.76, 5.753], [4.761, 12.859, 2.148], [0.121, 0.506, 9.967], [5.32, 12.084, 9.514], [14.892, 6.565, 3.117], [3.854, 0.259, 7.673]], "Te": [[14.239, 10.466, 8.218], [8.129, 0.494, 8.988], [0.396, 3.846, 7.848], [0.523, 4.227, 1.499], [2.25, 7.766, 6.394], [9.468, 14.909, 12.064], [10.816, 11.212, 9.819], [9.427, 4.741, 8.429], [12.307, 0.34, 9.251], [2.698, 7.053, 3.741], [2.034, 1.728, 3.412], [7.375, 11.528, 11.332], [8.467, 4.652, 3.813], [5.399, 12.952, 6.855], [8.402, 11.867, 6.349], [11.415, 9.234, 12.042], [11.9, 5.149, 5.504], [13.798, 10.652, 12.699], [0.436, 8.886, 11.273], [3.963, 14.538, 14.954], [14.944, 8.439, 0.824], [1.087, 0.914, 7.167], [11.117, 12.997, 7.441], [14.754, 6.352, 9.447], [11.587, 13.138, 11.766], [8.998, 6.701, 5.897], [1.102, 3.067, 10.891], [3.824, 14.395, 10.555], [5.785, 10.717, 0.185], [14.563, 4.318, 5.12], [8.184, 3.145, 1.285], [1.361, 12.668, 13.22], [12.228, 3.135, 10.974], [9.521, 8.779, 8.196], [1.479, 12.874, 9.972], [5.192, 2.599, 6.561], [3.569, 5.455, 9.54], [10.327, 4.972, 13.404], [7.458, 13.699, 2.547], [3.677, 3.369, 0.898], [0.268, 1.86, 14.243], [13.223, 13.753, 4.695], [6.286, 1.485, 2.951], [11.857, 1.899, 6.959], [3.625, 10.585, 3.367], [1.381, 12.75, 7.138], [5.587, 7.576, 11.953], [1.178, 6.677, 12.85], [5.96, 5.088, 8.224], [0.807, 12.401, 0.991], [12.245, 2.153, 2.96], [8.041, 8.695, 13.137], [5.209, 2.364, 11.992], [10.096, 10.66, 14.234], [8.207, 14.362, 14.533], [12.999, 10.133, 2.189], [6.064, 7.609, 1.996], [3.993, 14.896, 4.195], [12.034, 13.618, 0.691], [3.87, 9.619, 9.253], [12.963, 7.918, 8.087], [14.125, 14.806, 12.741], [8.684, 6.712, 14.944], [5.836, 5.45, 3.779], [8.361, 11.011, 1.606], [7.832, 1.75, 6.554], [11.961, 5.875, 1.925], [10.152, 0.906, 1.078], [8.926, 8.672, 3.911], [13.081, 8.527, 4.474], [11.119, 12.191, 3.643], [1.256, 11.891, 4.092], [3.769, 7.23, 0.432], [4.479, 4.991, 13.766], [7.735, 3.906, 12.246], [3.55, 10.714, 13.014]]}}, "structure_relaxed_by_dft": {"cubic_cell_side_angstrom": 15.197, "positions_angstrom": {"As": [[7.036, 10.481, 4.876], [12.866, 7.394, 15.062], [9.457, 6.954, 9.997], [12.286, 5.903, 11.842], [13.957, 5.601, 13.683], [6.085, 8.743, 6.379], [13.277, 3.683, 0.98], [5.921, 12.446, 13.422], [6.951, 7.363, 9.845], [6.998, 9.553, 8.556], [13.762, 0.044, 2.262], [12.195, 4.346, 8.208], [3.608, 2.858, 10.206], [5.673, 1.582, 0.678], [4.005, 10.121, 6.683], [10.958, 11.11, 5.968]], "In": [[9.4, 2.752, 10.578], [1.506, 0.026, 1.094], [0.386, 9.955, 5.878], [4.957, 12.857, 2.128], [0.006, 0.615, 10.23], [5.411, 12.325, 9.732], [15.018, 6.643, 3.201], [4.024, 0.423, 8.032]], "Te": [[14.389, 10.52, 8.352], [8.301, 0.557, 9.173], [0.143, 4.114, 8.078], [0.536, 4.305, 1.617], [2.327, 7.923, 6.542], [9.688, 15.183, 12.253], [10.941, 11.68, 9.721], [9.438, 4.772, 8.443], [12.452, 0.448, 9.371], [2.612, 7.213, 3.865], [1.899, 1.456, 3.495], [7.551, 11.749, 11.465], [8.182, 4.48, 3.951], [5.428, 13.313, 7.12], [8.558, 12.036, 6.441], [11.743, 9.309, 12.172], [11.976, 5.315, 5.589], [14.103, 10.788, 12.738], [0.577, 9.045, 11.422], [4.133, 14.666, 0.035], [15.066, 8.482, 0.843], [1.245, 1.018, 7.415], [11.623, 13.297, 7.392], [15.107, 6.499, 9.728], [11.763, 13.353, 11.741], [9.057, 6.967, 5.769], [1.125, 3.174, 11.069], [3.694, 14.493, 10.773], [6.188, 10.744, 0.232], [14.67, 4.529, 5.294], [8.18, 3.449, 1.358], [1.589, 12.754, 13.395], [12.302, 3.302, 11.057], [9.653, 8.739, 8.008], [1.311, 13.045, 9.91], [5.284, 2.663, 6.771], [3.705, 5.424, 9.87], [10.419, 4.956, 13.543], [7.576, 13.822, 2.671], [3.581, 3.19, 0.92], [0.455, 1.823, 14.39], [13.499, 14.006, 4.652], [6.161, 1.292, 3.267], [12.013, 2.01, 7.059], [3.686, 10.551, 3.177], [1.232, 13.362, 7.162], [5.832, 7.664, 12.131], [1.064, 6.794, 13.085], [6.034, 5.276, 8.413], [0.61, 12.533, 0.761], [12.414, 2.197, 3.021], [8.384, 8.849, 13.202], [5.269, 2.109, 12.21], [10.498, 10.675, 14.264], [8.433, 14.582, 14.664], [13.225, 10.217, 2.281], [6.097, 7.661, 2.058], [3.966, 14.936, 4.215], [12.079, 14.028, 0.698], [4.101, 9.778, 9.356], [13.324, 7.97, 8.126], [14.371, 15.052, 12.934], [8.933, 6.826, 15.02], [5.642, 5.615, 3.923], [8.673, 11.294, 1.62], [7.949, 1.811, 6.729], [12.156, 5.888, 2.008], [10.176, 1.002, 1.103], [8.933, 9.02, 3.762], [13.34, 8.681, 4.64], [11.392, 12.386, 3.669], [1.42, 11.865, 4.081], [3.819, 7.218, 0.488], [4.428, 4.975, 14.15], [7.59, 3.707, 12.509], [3.763, 10.849, 13.237]]}}, "run_times": ["melt and quench on a learned NEP in LAMMPS, and an anneal on PET-MAD-S 1.6, 6 runs (100 atoms): 599 to 1,114 s each on 4 vCPUs (AMD EPYC, Intel Xeon).", "r²SCAN+rVV10 relaxation in VASP, 6 runs (100 atoms): 765 to 2,165 s each on 16 vCPUs (AMD EPYC, Intel Xeon).", "r²SCAN response to a field in VASP, with no result: 91 s on 16 vCPUs (AMD EPYC).", "r²SCAN+rVV10 elastic constants in VASP, 6 runs (100 atoms): 1,168 to 1,735 s each on 16 vCPUs (AMD EPYC, Intel Xeon).", "HSE06 levels in VASP, 4 runs (100 atoms): 208 to 266 s each on 16 vCPUs (AMD EPYC, Intel Xeon).", "r²SCAN optical spectrum in VASP, 4 runs (100 atoms): 425 to 1,161 s each on 16 vCPUs (AMD EPYC, Intel Xeon).", "r²SCAN response to a field in VASP, 3 runs (100 atoms): 4,710 to 9,014 s each on 16 vCPUs (AMD EPYC, Intel Xeon).", "r²SCAN+rVV10 force constants in VASP, 2 runs (100 atoms): 560 to 1,208 s each on 16 vCPUs (AMD EPYC, Intel Xeon)."]}